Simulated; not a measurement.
{"material": "amorphous SiO₂/largely crystalline HfO₂ with an oxide layer of 75% Y and 25% Ta", "family": "dipole layers between amorphous silica and largely crystalline hafnia", "design": {"dopant": "Y", "codopant": "Ta", "share": 25}, "added_cations_1e14_per_cm2": {"Ta": 1.81, "Y": 5.44}, "method": "Learned potentials made this structure. NEP89 quenched the two films, and PET-MAD relaxed them, and then, with every mass set to 25 u, melted the middle of the stack at 5000 K, held it at 3200 K for 4.5 ps, cooled it to 1400 K in 9 ps and then to 100 K, and relaxed it. r²SCAN at 500 eV (PAW, Γ point, dipole correction) then relaxed it for up to 12 steps, towards 0.12 eV/Å. Atoms tagged 0 stayed where the potentials put them, and those tagged 2 moved as one body. The undoped stacks' and crystalline oxides' values were calculated beforehand in the DFT code, with the same PAW files. A threshold shift is the vacuum step of a blank, which is the same stack with a layer of HfO₂, less this stack's.", "check_against_measurements": "This method missed its check: for six elements, differences between mean shifts were 0.32 V off, where 0.25 was allowed and predicting no change gives 0.44. That supports a large change's direction, and not its size. The other quantities are unchecked. Measured with Y alone, in other stacks: −0.14 V for 0.1 nm of its oxide, and −0.22 V for 0.7 nm (Zheng et al., IEEE Transactions on Electron Devices, 2022).", "limits": "There is no silicon channel, gate metal or fixed charge, and the layer was put at the interface by hand. The potentials have no explicit long-range electrostatics. PET-MAD's energies favour large dipoles more than r²SCAN's do, so it probably exaggerates differences between layers. The slab's free faces can set its gap. The melt's height is fixed by an assumed volume for each oxide, which the added thickness mostly repeats.", "note": "This is one small glass. Its step scatters from glass to glass by 0.6 to 1.2 V, depending on the layer, so only the mean of many is a prediction. A state's shares are as the DFT code divides it among the atoms, and another division would give other shares.", "zero_of_the_shifts": "The blank only adds HfO₂ to HfO₂, which should shift nothing, yet its vacuum step lies 0.26 ± 0.05 V from that of the stack with no layer, for an unknown cause. So the zero of these shifts is unsure by about that much, and those from the blank were mostly more negative than the measured ones. This layer's mean shift is negative from the blank and positive from the stack with no layer, so the calculation doesn't show which way it moves a threshold.", "threshold_shift_of_all_cells_V": {"mean": -0.205, "standard_error": 0.072, "cells": 128, "mean_from_the_stack_with_no_layer": 0.06}, "r2SCAN": {"vacuum_step_hafnia_less_silica_eV": -0.993, "slab_gap_eV": 4.097, "highest_filled_state_shares": {"O": 0.95, "Si": 0.01, "Hf": 0.03, "Y": 0.02, "Ta": 0.0}, "lowest_empty_state_shares": {"O": 0.39, "Si": 0.0, "Hf": 0.6, "Y": 0.0, "Ta": 0.0}, "threshold_shift_V": -0.566, "largest_force_left_eV_per_angstrom": 0.117, "dopants": {"Ta": {"effective_coordination_number": 4.69, "oxygen_bond_angstrom": 1.9, "share_of_its_oxygens_on_Si": 0.4, "share_of_its_oxygens_on_Hf": 0.3}, "Y": {"effective_coordination_number": 5.32, "oxygen_bond_angstrom": 2.267, "share_of_its_oxygens_on_Si": 0.41, "share_of_its_oxygens_on_Hf": 0.44}}, "Si_O_Si_bridges": 43, "oxygens_on_one_Si": 10, "O_O_bonds": 0}, "structure_from_the_learned_potentials": {"cell_angstrom": [10.5, 10.5, 29.0], "elements": "O O Si O O O O Si Si O O Si O O O Si O O Si Si Si O O Si O O O Si O O Si Si O O O O O Si Si O O O Si Si O O Si O O Si O O O O O O O O O Si O Si Si O O O O Si Si O O Si O Hf O Hf O Hf Hf O O Hf Hf O O O O Hf O O O O O O O Hf O Hf O Hf O Hf O O Hf O O Hf O O O Hf O Hf O O O O O Hf O O O Hf O O O O Hf Hf O Hf Hf Hf O O O Hf O O O O O Hf Y Ta Y O Y O O O O O Y O O O O O Y O Ta O Y O", "tags": "0111010001010011100100100000110011000100101011101110101000011010111101111122111211212222112221121111121221112222222211111211121212211212222112221111111111111111111111", "positions_angstrom": [[2.293, 9.936, 6.991], [7.987, 0.565, 9.578], [5.298, 7.756, 11.817], [2.69, 5.673, 10.346], [10.026, 10.475, 7.196], [7.901, 4.439, 12.974], [7.614, 9.796, 5.888], [3.198, 8.731, 6.397], [0.568, 2.601, 8.464], [4.165, 1.392, 12.382], [9.346, 1.275, 5.1], [4.34, 0.107, 11.424], [1.461, 1.271, 8.472], [9.196, 4.045, 5.231], [3.13, 3.733, 13.252], [6.658, 6.492, 9.53], [6.311, 7.518, 13.018], [6.15, 9.936, 8.043], [1.002, 10.329, 7.891], [7.797, 4.385, 11.33], [3.392, 6.002, 7.273], [3.493, 7.612, 7.55], [4.638, 4.25, 17.93], [0.441, 7.893, 5.597], [5.853, 1.203, 6.082], [0.282, 7.858, 7.238], [1.754, 5.787, 7.34], [6.083, 5.442, 6.539], [8.152, 7.102, 9.574], [5.601, 0.314, 10.483], [0.398, 6.431, 8.049], [9.341, 2.633, 6.02], [6.602, 5.248, 10.617], [3.694, 3.287, 10.575], [2.081, 8.043, 5.325], [0.166, 2.857, 6.922], [4.703, 9.292, 5.915], [2.959, 4.299, 9.547], [6.062, 10.117, 6.427], [10.09, 9.16, 5.015], [1.745, 2.081, 11.793], [6.029, 2.026, 8.542], [2.541, 6.584, 11.636], [9.2, 10.286, 5.791], [0.878, 9.471, 9.282], [1.516, 3.757, 9.066], [1.652, 9.551, 10.686], [9.614, 5.577, 7.453], [9.211, 1.198, 11.835], [3.247, 2.712, 12.052], [9.834, 2.415, 9.488], [6.267, 6.156, 7.982], [4.033, 6.794, 12.281], [4.55, 5.86, 6.072], [3.022, 10.379, 10.521], [10.116, 6.56, 5.085], [7.469, 5.895, 5.765], [5.995, 3.833, 6.542], [8.076, 2.392, 7.0], [6.426, 0.572, 9.163], [2.013, 8.062, 11.212], [9.087, 5.544, 5.876], [8.691, 1.754, 10.403], [3.85, 4.76, 8.243], [9.186, 5.014, 10.797], [1.534, 6.186, 12.801], [5.648, 7.579, 10.252], [9.382, 6.616, 10.544], [6.465, 2.39, 7.025], [7.606, 2.88, 10.813], [0.238, 6.661, 9.618], [9.133, 4.091, 14.07], [6.455, 4.247, 20.363], [8.146, 10.491, 19.82], [4.688, 0.459, 21.975], [8.18, 1.72, 23.554], [2.695, 9.968, 20.2], [1.189, 5.14, 19.779], [2.779, 3.215, 17.749], [6.426, 2.872, 23.983], [4.337, 7.158, 19.023], [5.245, 0.795, 16.42], [9.926, 4.306, 22.452], [9.384, 1.65, 19.551], [4.688, 5.708, 21.97], [9.933, 0.43, 23.928], [1.177, 0.464, 21.971], [4.682, 6.968, 23.551], [6.808, 5.457, 15.436], [8.891, 0.478, 16.564], [9.936, 8.121, 23.981], [8.184, 8.436, 22.168], [4.685, 8.435, 22.163], [3.511, 1.591, 16.709], [6.329, 9.62, 20.406], [4.681, 1.721, 23.554], [6.69, 1.571, 19.643], [2.997, 6.917, 17.369], [10.238, 8.456, 17.579], [4.916, 5.348, 19.654], [4.419, 10.103, 15.136], [1.178, 1.721, 23.553], [2.778, 6.283, 15.473], [1.177, 3.188, 22.161], [1.18, 6.972, 23.548], [3.331, 1.893, 19.448], [8.304, 3.736, 17.959], [6.625, 4.307, 16.91], [6.437, 0.43, 23.926], [4.68, 3.182, 22.159], [2.93, 5.679, 23.913], [9.933, 9.558, 22.455], [8.176, 5.714, 21.971], [2.929, 4.302, 22.449], [8.178, 3.187, 22.163], [1.172, 5.712, 21.968], [0.617, 0.788, 14.491], [1.112, 3.094, 18.973], [7.801, 9.168, 18.347], [1.093, 8.948, 19.013], [5.183, 10.117, 18.065], [2.93, 8.118, 23.979], [1.054, 0.494, 18.158], [4.866, 0.539, 19.835], [9.831, 4.408, 20.349], [6.431, 5.679, 23.927], [2.325, 8.765, 17.372], [6.43, 8.12, 23.985], [6.079, 7.952, 17.935], [6.436, 9.554, 22.457], [8.188, 0.463, 21.972], [1.392, 1.291, 19.908], [8.18, 3.26, 19.843], [6.429, 4.305, 22.454], [9.806, 5.534, 14.439], [9.928, 2.872, 23.981], [2.93, 0.429, 23.922], [8.182, 6.968, 23.555], [2.929, 2.87, 23.979], [2.177, 8.839, 14.391], [10.041, 9.671, 20.274], [1.183, 8.438, 22.157], [9.927, 5.68, 23.923], [2.934, 9.554, 22.454], [7.909, 6.867, 14.303], [0.33, 1.422, 12.795], [0.473, 8.169, 13.284], [1.404, 7.068, 19.4], [2.196, 10.416, 15.863], [8.746, 3.263, 15.37], [6.53, 6.042, 18.34], [4.652, 9.222, 12.219], [7.228, 8.162, 16.158], [10.363, 3.259, 13.33], [9.917, 2.383, 16.987], [6.178, 2.486, 16.265], [9.398, 7.413, 11.921], [3.04, 4.583, 20.331], [1.399, 3.171, 16.233], [0.766, 10.077, 11.951], [4.117, 7.97, 14.477], [4.741, 7.582, 16.527], [8.87, 9.142, 16.565], [9.434, 8.525, 14.819], [1.64, 4.696, 14.499], [2.075, 5.173, 17.908]]}, "structure_after_r2SCAN": {"cell_angstrom": [10.5, 10.5, 29.0], "elements": "O O Si O O O O Si Si O O Si O O O Si O O Si Si Si O O Si O O O Si O O Si Si O O O O O Si Si O O O Si Si O O Si O O Si O O O O O O O O O Si O Si Si O O O O Si Si O O Si O Hf O Hf O Hf Hf O O Hf Hf O O O O Hf O O O O O O O Hf O Hf O Hf O Hf O O Hf O O Hf O O O Hf O Hf O O O O O Hf O O O Hf O O O O Hf Hf O Hf Hf Hf O O O Hf O O O O O Hf Y Ta Y O Y O O O O O Y O O O O O Y O Ta O Y O", "tags": "0111010001010011100100100000110011000100101011101110101000011010111101111122111211212222112221121111121221112222222211111211121212211212222112221111111111111111111111", "positions_angstrom": [[2.293, 9.936, 6.991], [8.009, 0.559, 9.53], [5.294, 7.75, 11.772], [2.684, 5.67, 10.31], [10.026, 10.475, 7.196], [7.942, 4.429, 12.914], [7.614, 9.796, 5.888], [3.198, 8.731, 6.397], [0.568, 2.601, 8.464], [4.177, 1.38, 12.349], [9.346, 1.275, 5.1], [4.363, 0.098, 11.39], [1.461, 1.271, 8.472], [9.196, 4.045, 5.231], [3.156, 3.727, 13.217], [6.658, 6.494, 9.521], [6.323, 7.52, 12.952], [6.15, 9.936, 8.043], [1.002, 10.329, 7.891], [7.797, 4.365, 11.28], [3.392, 6.002, 7.273], [3.493, 7.612, 7.55], [4.668, 4.248, 17.79], [0.441, 7.893, 5.597], [5.853, 1.203, 6.082], [0.282, 7.858, 7.238], [1.754, 5.787, 7.34], [6.083, 5.442, 6.539], [8.146, 7.116, 9.575], [5.658, 0.304, 10.498], [0.398, 6.431, 8.049], [9.341, 2.633, 6.02], [6.599, 5.245, 10.597], [3.708, 3.279, 10.55], [2.081, 8.043, 5.325], [0.166, 2.857, 6.922], [4.703, 9.292, 5.915], [2.96, 4.288, 9.536], [6.062, 10.117, 6.427], [10.09, 9.16, 5.015], [1.769, 2.057, 11.75], [6.029, 2.026, 8.542], [2.553, 6.574, 11.601], [9.2, 10.286, 5.791], [0.893, 9.455, 9.262], [1.515, 3.757, 9.057], [1.695, 9.547, 10.647], [9.614, 5.577, 7.453], [9.2, 1.169, 11.809], [3.259, 2.701, 12.025], [9.842, 2.412, 9.491], [6.267, 6.156, 7.982], [4.049, 6.767, 12.235], [4.55, 5.86, 6.072], [3.063, 10.376, 10.455], [10.116, 6.56, 5.085], [7.469, 5.895, 5.765], [5.995, 3.833, 6.542], [8.076, 2.392, 7.0], [6.441, 0.573, 9.154], [2.046, 8.056, 11.166], [9.087, 5.544, 5.876], [8.69, 1.739, 10.384], [3.85, 4.76, 8.243], [9.175, 4.979, 10.706], [1.537, 6.18, 12.754], [5.631, 7.579, 10.204], [9.373, 6.588, 10.528], [6.465, 2.39, 7.025], [7.592, 2.858, 10.777], [0.234, 6.668, 9.614], [9.169, 4.048, 14.003], [6.511, 4.18, 20.214], [8.222, 10.44, 19.668], [4.752, 0.394, 21.817], [8.244, 1.655, 23.396], [2.73, 9.9, 20.051], [1.247, 5.075, 19.616], [2.851, 3.152, 17.629], [6.49, 2.806, 23.825], [4.412, 7.129, 18.946], [5.343, 0.739, 16.268], [9.99, 4.241, 22.293], [9.438, 1.602, 19.364], [4.752, 5.643, 21.811], [9.997, 0.365, 23.77], [1.241, 0.399, 21.812], [4.746, 6.903, 23.393], [6.86, 5.421, 15.316], [8.884, 0.419, 16.503], [10.0, 8.056, 23.823], [8.248, 8.371, 22.01], [4.749, 8.37, 22.004], [3.617, 1.524, 16.622], [6.393, 9.564, 20.251], [4.745, 1.655, 23.396], [6.759, 1.522, 19.502], [3.04, 6.863, 17.295], [10.302, 8.384, 17.434], [4.984, 5.313, 19.535], [4.478, 10.064, 15.009], [1.242, 1.656, 23.394], [2.782, 6.296, 15.384], [1.241, 3.123, 22.003], [1.243, 6.906, 23.39], [3.4, 1.827, 19.319], [8.356, 3.71, 17.819], [6.661, 4.283, 16.789], [6.501, 0.365, 23.767], [4.744, 3.117, 22.001], [2.994, 5.614, 23.755], [9.997, 9.493, 22.296], [8.24, 5.649, 21.812], [2.993, 4.236, 22.29], [8.242, 3.122, 22.005], [1.236, 5.646, 21.81], [0.623, 0.771, 14.424], [1.183, 3.024, 18.847], [7.885, 9.055, 18.26], [1.156, 8.884, 18.862], [5.279, 10.08, 17.918], [2.994, 8.053, 23.821], [1.117, 0.438, 18.0], [4.962, 0.503, 19.687], [9.896, 4.342, 20.196], [6.495, 5.614, 23.769], [2.407, 8.728, 17.245], [6.494, 8.055, 23.826], [6.126, 7.906, 17.845], [6.5, 9.489, 22.298], [8.252, 0.398, 21.814], [1.464, 1.214, 19.765], [8.242, 3.218, 19.685], [6.493, 4.24, 22.295], [9.836, 5.474, 14.423], [9.992, 2.807, 23.823], [2.994, 0.364, 23.763], [8.246, 6.903, 23.397], [2.993, 2.805, 23.821], [2.214, 8.847, 14.301], [10.11, 9.626, 20.122], [1.246, 8.373, 21.999], [9.991, 5.615, 23.765], [2.997, 9.489, 22.296], [7.956, 6.837, 14.18], [0.336, 1.412, 12.738], [0.514, 8.171, 13.228], [1.539, 7.005, 19.208], [2.25, 10.415, 15.778], [8.801, 3.153, 15.256], [6.592, 5.996, 18.237], [4.631, 9.204, 12.173], [7.254, 8.129, 16.046], [10.404, 3.263, 13.22], [9.979, 2.302, 16.892], [6.205, 2.469, 16.148], [9.39, 7.333, 11.933], [3.099, 4.527, 20.167], [1.474, 3.067, 16.113], [0.795, 10.073, 11.894], [4.147, 7.934, 14.427], [4.788, 7.507, 16.451], [8.898, 9.085, 16.467], [9.459, 8.492, 14.717], [1.652, 4.686, 14.464], [2.091, 5.092, 17.738]]}, "run_times": ["melt and quench of 2 cells with the learned potential PET-MAD, 64 runs (166 atoms): 3,038 to 5,411 s each on 4 vCPUs (AMD EPYC).", "r²SCAN relaxation, 128 runs (166 atoms): 117 to 782 s each on 16 vCPUs (AMD EPYC, Intel Xeon).", "HSE06 single point, 4 runs (166 atoms): 373 to 841 s each on 16 vCPUs (AMD EPYC, Intel Xeon)."]}